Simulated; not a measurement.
{"formula": "Ba2GaGe", "space_group": "P2_1/m", "property": "electric field gradients and quadrupole couplings", "method": {"name": "r²SCAN", "program": "dft", "known_error": "These runs use the DFT code's usual PAW data, as the ground state did."}, "notes": ["The gradients are for atoms at rest. Vzz is the tensor's principal value of largest size. A coupling is the size of eQVzz/h, for the isotope's tabulated quadrupole moment Q (Stone, IAEA, INDC(NDS)-0833, 2021). A site's number counts its element's sites in the structure's order.", "The gradients are those of the magnetic state, whose order, uneven filling of the orbitals or slight distortion can give a site a gradient or an asymmetry that the structure's symmetry forbids. Where it makes a site's atoms differ, the largest is given. An NQR line leaves out the hyperfine field of that order, which would split it."], "caution": "Some of these results are doubtful; see the notes after them.", "values": {"sites": {"Ba1": {"Vzz_1e21_V_per_m2": -2.76, "asymmetry": 0.19, "isotope": "137Ba", "quadrupole_coupling_size_MHz": 15.8, "highest_NQR_line_MHz": 7.94}, "Ba2": {"Vzz_1e21_V_per_m2": -2.13, "asymmetry": 0.15, "isotope": "137Ba", "quadrupole_coupling_size_MHz": 12.1, "highest_NQR_line_MHz": 6.09}, "Ga": {"Vzz_1e21_V_per_m2": -3.22, "asymmetry": 0.47, "Vzz_axis": "at 55° to its shortest bond (to Ge)", "isotope": "69Ga", "quadrupole_coupling_size_MHz": 13.3, "highest_NQR_line_MHz": 6.9}, "Ge": {"Vzz_1e21_V_per_m2": -5.92, "asymmetry": 0.71, "isotope": "73Ge", "quadrupole_coupling_size_MHz": 28.0, "highest_NQR_line_MHz": 4.47}}}, "structure": {"cell": {"a": 6.769, "b": 4.377, "c": 9.774, "beta": 108.28}, "sites": [["Ba", "2e", 0.2052, 0.25, 0.4304], ["Ba", "2e", 0.7105, 0.25, 0.9305], ["Ga", "2e", 0.66, 0.25, 0.2789], ["Ge", "2e", 0.157, 0.25, 0.7822]], "relaxed_in": "r²SCAN", "starting_structure": "a calculated one from the Alexandria database"}, "ground_state": {"method": "r²SCAN", "program": "dft", "energy_above_hull_meV_per_atom": 32, "magnetic_order": "antiferromagnetic"}, "notes_on_the_results": {"notes": ["By Löwdin's projections in the DFT code, Ga's p orbital along the axis of Vzz holds 0.82 electrons, and the two across it 0.69 each on average. These counts move charge from anions to cations, so they compare only between sites with like neighbours, and to about 0.03 electron. In our tests an imbalance of under 0.2 electron followed the gradient poorly.", "At Ba1, Ba2 and Ge, a coarser mesh of k-points may change the gradient by up to a quarter, or by 0.04 × 10²¹ V/m² where it is small.", "The remaining notes are on the crystal's structure and ground state.", "Only some starts reach its moments, and DFT often gives such a metal moments that the real one lacks, so this one's may not be real."]}, "run_times": {"this_property": ["r²SCAN single point with electric field gradients (8 atoms, 1,512 k-points, spin-polarised): 1.7 min on 16 vCPUs (Intel Xeon).", "r²SCAN single point with electric field gradients on a coarser k-mesh as a check (8 atoms, 700 k-points, spin-polarised): 1.8 min on 16 vCPUs (Intel Xeon).", "r²SCAN single point, 2 runs (8 atoms, 324 k-points, spin-polarised): 67 to 69 s each on 16 vCPUs (AMD EPYC).", "Together these used 93 vCPU-minutes."]}}